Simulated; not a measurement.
{"formula": "Tl3PbBr5", "space_group": "P2_12_12_1", "property": "orbital make-up of the electronic states", "method": {"name": "r²SCAN+rVV10, with Löwdin's projections of the states", "program": "our DFT code", "known_error": "In our tests on 61 crystals, our DFT code and VASP agreed within 0.05 eV on a centre and 1 point on a share nine times in ten, but another choice of orbitals often changes a share by 10 to 60% of itself, and typically moves a centre by 0.1 eV, or by 0.3 for an early metal's d and 0.7 for a metal's p."}, "notes": ["Our DFT code projects the states on free atoms' orbitals, made orthogonal by Löwdin's method, and our own script averages over energy, so counts and shares are approximate.", "A shell's centre is the mean energy of the middle 80% of its filled states, over all its element's atoms, and its marks are the means around their 10% and 90% points. Its count includes its share of the bonds, so a formally empty shell has one too.", "Energies are from the valence-band top, and states are counted down to −17 eV. A shell may have gaps between its marks, so its centre is a mean and needn't be a level. Weight in a distant band can pull a mark far out, and the centre too.", "The shares of the highest filled and the lowest empty state are means over any states that are degenerate with them. Those within 0.3 eV can differ, since a flatter band nearby can outweigh that state.", "The rest of the states lies in shells that aren't named, such as most elements' outer s, or in no orbital, as between the atoms.", "These states are calculated without spin–orbit coupling, which would split Br 4p, Pb 6p and Tl 6p.", "The remaining notes are on the crystal's structure and ground state.", "Without spin–orbit coupling, the gap in r²SCAN+rVV10 of a halide of Tl or Pb is typically about 10% too narrow.", "With spin–orbit coupling a gap in r²SCAN+rVV10 is usually too narrow, so it needn't be nearer the real one than the gap without."], "caution": "The crystal's structure or ground state is in some doubt; see the notes after the results.", "structure": {"cell": {"a": 8.441, "b": 9.02, "c": 15.251}, "sites": [["Tl", "4a", 0.0618, 0.0926, 0.2878], ["Tl", "4a", 0.0811, 0.1694, 0.9782], ["Tl", "4a", 0.2204, 0.705, 0.054], ["Pb", "4a", 0.0723, 0.5394, 0.7948], ["Br", "4a", 0.0821, 0.9985, 0.521], ["Br", "4a", 0.0816, 0.8518, 0.8665], ["Br", "4a", 0.1031, 0.4445, 0.3897], ["Br", "4a", 0.2287, 0.2107, 0.7756], ["Br", "4a", 0.2381, 0.3416, 0.1505]], "relaxed_in": "r²SCAN+rVV10", "starting_structure": "a measured one from the Crystallography Open Database"}, "values": {"filled_shells": {"Tl 6s": {"electrons_per_atom": 1.9, "centre_eV": -3.39, "lower_mark_eV": -4.9, "upper_mark_eV": -0.3}, "Tl 6p": {"electrons_per_atom": 0.9, "centre_eV": null, "lower_mark_eV": null, "upper_mark_eV": -1.1}, "Pb 6s": {"electrons_per_atom": 2.0, "centre_eV": -6.6, "lower_mark_eV": -7.4, "upper_mark_eV": -1.0}, "Pb 6p": {"electrons_per_atom": 1.4, "centre_eV": null, "lower_mark_eV": null, "upper_mark_eV": -1.4}, "Br 4p": {"electrons_per_atom": 5.4, "centre_eV": -1.57, "lower_mark_eV": -3.5, "upper_mark_eV": -0.5}}, "shares_within_0.3_eV_of_the_valence_band_top_percent": {"Br 4p": 68, "Tl 6s": 27, "Tl 6p": 2, "Pb 6s": 2, "Pb 6p": 1, "the rest": 1}, "shares_within_0.3_eV_of_the_conduction_band_bottom_percent": {"Tl 6p": 46, "Pb 6p": 32, "Br 4p": 9, "Tl 6s": 1, "the rest": 11}, "shares_of_the_highest_filled_state_percent": {"Br 4p": 66, "Tl 6s": 30, "Tl 6p": 1, "Pb 6s": 1, "the rest": 1}, "shares_of_the_lowest_empty_state_percent": {"Tl 6p": 55, "Pb 6p": 25, "Br 4p": 6, "Tl 6s": 2, "the rest": 12}}, "ground_state": {"method": "r²SCAN+rVV10", "program": "our DFT code", "energy_above_hull_meV_per_atom": 0, "magnetic_order": "none"}, "notes_on_the_results": {"notes": ["Part of Tl 6p lies far down, among the s bands, which pull its lower mark down to −14.0 eV, and can pull its centre too, which comes out at −4.16 eV, so neither is given as a value.", "Part of Pb 6p lies far down, among the s bands, which pull its lower mark down to −13.2 eV, and can pull its centre too, which comes out at −3.57 eV, so neither is given as a value.", "The remaining notes are on the crystal's structure and ground state.", "The ground state's band edges weren't searched for again with spin–orbit coupling, so its gap with that may be too wide."]}, "run_times": {"this_property": ["Our DFT code, r²SCAN+rVV10 single point with density of states (36 atoms, 3×3×3 k-mesh, 168-point k-mesh for the density of states): 5.7 min on 16 vCPUs (AMD EPYC)."]}}